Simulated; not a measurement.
{"formula": "Ca2Sn", "space_group": "Fm-3m", "property": "effective masses", "method": {"name": "r²SCAN without spin–orbit coupling or phonons, as the bare bands' conductivity masses, averaged over each edge's carriers at 300 K", "program": "The DFT code and BoltzTraP2 26.3.1", "known_error": "We have no test on bands as narrow as its holes', whose masses depend strongly on the functional, and whose real carriers often hop as small polarons, while in our tests the electrons' masses of 12 semiconductors were 8% off HSE06's."}, "notes": ["The distance to the next band is the least at one k-point, among the states within 0.1 eV of the edge.", "Spin–orbit coupling on its heavy atoms can change the masses markedly.", "Spin–orbit coupling splits a degenerate valence top, and in our tests on nine cubic crystals made the holes' density-of-states mass 1.8 times lighter.", "The remaining notes are on the crystal's structure and ground state.", "With spin–orbit coupling a gap in r²SCAN is usually too narrow, so it needn't be nearer the real one than the gap without."], "caution": "The crystal's structure or ground state is in some doubt; see the notes after the results.", "values": {"electron_mass_mₑ": 0.47, "electron_density_of_states_mass_mₑ": 0.93, "effective_density_of_conduction_states_at_300_K_per_cm3": 2.2e+19, "conduction_bottom_at": "X", "distance_to_the_next_conduction_band_eV": 1.06, "hole_mass_mₑ": 3.0, "hole_density_of_states_mass_mₑ": 23, "effective_density_of_valence_states_at_300_K_per_cm3": 2.8e+21, "valence_top_at": "L", "distance_to_the_next_valence_band_eV": 0.0}, "structure": {"cell": {"a": 7.544}, "sites": [["Ca", "8c", 0.25, 0.25, 0.25], ["Sn", "4a", 0, 0, 0]], "relaxed_in": "r²SCAN", "starting_structure": "a calculated one from the Alexandria database"}, "ground_state": {"method": "r²SCAN", "program": "dft", "energy_above_hull_meV_per_atom": 12, "magnetic_order": "none"}, "notes_on_the_results": {"notes": ["Two bands meet at the valence top, to within 5 meV.", "The remaining notes are on the crystal's structure and ground state.", "The crystal lies 12 meV per atom above another structure of this formula, one from the Materials Project in space group Pnma.", "At its size, the gap in r²SCAN is typically 20 to 40% too narrow, by our tests, and can be under half the real one."]}, "run_times": {"this_property": ["r²SCAN single point with band energies, 6 runs (3 atoms, 6×6×6 k-mesh): from 6 s (bands at 29 k-points) to 9 s (bands at 320 k-points) on 4 vCPUs (AMD EPYC), summing to 45 s.", "BoltzTraP2, band interpolation and Boltzmann transport (3 atoms, 4 bands, 592 irreducible k-points): 22 s on 4 vCPUs (Intel Xeon).", "Together these used 4.5 vCPU-minutes."]}}